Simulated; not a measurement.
{"formula": "CoPt7", "space_group": "Fm-3m", "property": "shifts of the vibrations at Γ with pressure", "method": {"name": "harmonic modes at Γ, from force constants by displacements in r²SCAN, in cells with 2% less and more volume, with the shape and atoms relaxed, in the same magnetic order", "program": "The DFT code, with our own scripts for the modes and their slopes", "known_error": "In our only test on a metal, Sb, the slope was nearly twice the measured one, while in 14 insulators without moments, half of 62 measured slopes, all under 10 cm⁻¹ per GPa, were met within 0.4."}, "notes": ["A Grüneisen parameter is −d ln ν/d ln V, and a slope is that times the frequency over the bulk modulus, both at zero pressure and 0 K.", "In our tests, two codes' Grüneisen parameters differed by up to 0.15 for lines above 170 cm⁻¹, and mostly by up to 0.4 for those from 90 to 150, and none under 90 was compared. For a line near 90 cm⁻¹ that pressure softens fast, they were −5.9 and −4.4.", "In our tests on 20 non-magnetic metals in r²SCAN, 1.5 times the k-points along each axis changed the highest line's Grüneisen parameter by 3% or less in 18, and by 10 and 14% in the other two.", "The k-points can move a metal's low modes far: in our tests a denser mesh raised one by half in one metal, and made a large imaginary one real in another.", "The values leave out spin–orbit coupling.", "The remaining notes are on the crystal's structure and ground state.", "r²SCAN puts the magnetic metals Cr, Fe and Co too low in energy beside many of their compounds, so one that has been made can seem unstable, most of all where that element is among its competing phases.", "r²SCAN can give a metal moments that are too large, or that the real one lacks, and can choose the wrong order."], "caution": "Some of these results are doubtful; see the notes after them.", "values": {"highest_mode_slope_cm-1_per_GPa": 2.1, "highest_mode_gruneisen_parameter": 2.6, "least_gruneisen_parameter_of_modes_from_50_cm-1": 1.9, "modes": [{"frequency_cm-1": 77, "symmetry": "T2u", "allowed_in": "neither Raman nor infrared", "gruneisen_parameter": 1.9, "slope_cm-1_per_GPa": 0.6, "kinetic_energy_and_motion": "Pt 100%"}, {"frequency_cm-1": 102, "symmetry": "T1u", "allowed_in": "infrared", "gruneisen_parameter": 2.4, "slope_cm-1_per_GPa": 1.0, "kinetic_energy_and_motion": "Pt 83%, Co 17%"}, {"frequency_cm-1": 105, "symmetry": "Eu", "allowed_in": "neither Raman nor infrared", "gruneisen_parameter": 2.1, "slope_cm-1_per_GPa": 0.9, "kinetic_energy_and_motion": "Pt 100%"}, {"frequency_cm-1": 123, "symmetry": "T2u", "allowed_in": "neither Raman nor infrared", "gruneisen_parameter": 2.6, "slope_cm-1_per_GPa": 1.3, "kinetic_energy_and_motion": "Pt 100%"}, {"frequency_cm-1": 143, "symmetry": "T1u", "allowed_in": "infrared", "gruneisen_parameter": 2.9, "slope_cm-1_per_GPa": 1.6, "kinetic_energy_and_motion": "Co 53%, Pt 47%"}, {"frequency_cm-1": 185, "symmetry": "T1u", "allowed_in": "infrared", "gruneisen_parameter": 2.86, "slope_cm-1_per_GPa": 2.1, "kinetic_energy_and_motion": "Pt 74%, Co 26%"}, {"frequency_cm-1": 197, "symmetry": "T1u", "allowed_in": "infrared", "gruneisen_parameter": 2.73, "slope_cm-1_per_GPa": 2.1, "kinetic_energy_and_motion": "Pt 100%"}, {"frequency_cm-1": 205, "symmetry": "A2u", "allowed_in": "neither Raman nor infrared", "gruneisen_parameter": 2.6, "slope_cm-1_per_GPa": 2.1, "kinetic_energy_and_motion": "Pt 100%"}], "bulk_modulus_GPa": 257}, "structure": {"cell": {"a": 7.821}, "sites": [["Co", "4a", 0, 0, 0], ["Pt", "4b", 0.5, 0.5, 0.5], ["Pt", "24d", 0, 0.25, 0.25]], "relaxed_in": "r²SCAN", "starting_structure": "a calculated one from the Alexandria database"}, "ground_state": {"method": "r²SCAN", "program": "dft", "energy_above_hull_meV_per_atom": 3, "magnetic_order": "ferromagnetic"}, "notes_on_the_results": {"notes": ["If it's really a metal, free electrons largely hide the infrared lines.", "A separate calculation of its harmonic spectrum, by frozen waves, found no imaginary mode at its own wavevectors."]}, "run_times": {"this_property": ["r²SCAN relaxation in a fixed cell, 3 runs (8 atoms, 9×9×9 k-mesh, spin-polarised, 1 step): 8 to 9 s each on 16 vCPUs (AMD EPYC), summing to 26 s.", "r²SCAN finite-difference Γ-point phonons with their ground state, 3 runs (8 atoms, 9×9×9 k-mesh, spin-polarised): 62 s to 3.1 min each on 16 vCPUs, summing to 6.3 min.", "Together these used 1.8 vCPU-hours."]}}